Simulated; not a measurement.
{"formula": "BeS", "space_group": "P6_3mc", "property": "Seebeck coefficient against doping and temperature", "of": {"carriers": "holes"}, "method": {"name": "Boltzmann equation at a constant relaxation time, on r²SCAN's bands with spin–orbit coupling", "program": "The DFT code and BoltzTraP2 26.3.1", "known_error": "In our only tests with gaps over 1 eV in r²SCAN, on three oxides and TiCoSb, whose gaps reach 2.2 eV, it fell short of all 14 measured coefficients, typically by a third. Our checks add no k-points between the lines that a note describes, so a value can occasionally be off by several times what they show, above all where many bands cross near an edge, as in a supercell."}, "notes": ["Each mass is that of one parabolic band with as many holes and the same conductivity or Seebeck coefficient.", "The values without an axis are for grains of all orientations side by side.", "While one sign of carrier conducts, the coefficient depends on how the relaxation time changes with energy, and not on its length. The second set of values has scattering in proportion to the density of states, which in doped crystals missed measurements by more, nearly always falling short, and sometimes had the wrong sign.", "The highest power factor is sought among the dopings of 10¹⁷ to 10²¹ per cm³ that give the coefficient the carriers' own sign, and leave the Fermi level within 0.5 eV of the gap.", "Doping only moves the Fermi level in the static crystal's bands, which is crude at 10²¹ per cm³. Phonon drag and polarons are left out, and whether the crystal can be so doped or so heated isn't calculated.", "The remaining notes are on the crystal's structure and ground state.", "The gap in r²SCAN is typically 20 to 30% too narrow, by our tests."], "structure": {"cell": {"a": 3.442, "c": 56.259}, "sites": [["Be", "2a", 0, 0, 0], ["Be", "2a", 0, 0, 0.1499], ["Be", "2a", 0, 0, 0.2999], ["Be", "2b", "1/3", "2/3", 0.05], ["Be", "2b", "1/3", "2/3", 0.1999], ["Be", "2b", "1/3", "2/3", 0.3498], ["Be", "2b", "1/3", "2/3", 0.45], ["Be", "2b", "1/3", "2/3", 0.6], ["Be", "2b", "1/3", "2/3", 0.7499], ["Be", "2b", "1/3", "2/3", 0.8999], ["S", "2a", 0, 0, 0.0375], ["S", "2a", 0, 0, 0.1874], ["S", "2a", 0, 0, 0.3373], ["S", "2b", "1/3", "2/3", 0.0875], ["S", "2b", "1/3", "2/3", 0.2374], ["S", "2b", "1/3", "2/3", 0.3873], ["S", "2b", "1/3", "2/3", 0.4875], ["S", "2b", "1/3", "2/3", 0.6374], ["S", "2b", "1/3", "2/3", 0.7874], ["S", "2b", "1/3", "2/3", 0.9375]], "relaxed_in": "r²SCAN", "starting_structure": "a guess, made by putting other elements into another crystal's structure, and relaxing or resizing it with learned potentials"}, "values": {"net_doping_per_cm3": [1e+18, 1e+19, 1e+20, 1e+21], "seebeck_coefficient_microvolt_per_K": {"300 K": [533, 338, 171, 72], "600 K": [667, 469, 281, 121], "900 K": [732, 534, 339, 158]}, "seebeck_coefficient_with_scattering_by_density_of_states_microvolt_per_K": {"300 K": [456, 261, 94, null], "600 K": [580, 383, 202, null], "900 K": [656, 458, 268, 115]}, "seebeck_coefficient_by_axis_microvolt_per_K": {"a": {"300 K": [537, 342, 173, 73], "600 K": [671, 474, 285, 123], "900 K": [735, 537, 342, 160]}, "c": {"300 K": [null, null, null, null], "600 K": [null, null, null, null], "900 K": [null, null, null, null]}}, "conductivity_over_relaxation_time_1e18_per_ohm_m_s": {"300 K": [null, null, null, null], "600 K": [null, null, null, null], "900 K": [null, null, null, null]}, "conductivity_over_relaxation_time_by_axis_1e18_per_ohm_m_s": {"a": {"300 K": [0.024, 0.24, 2.1, 22], "600 K": [0.021, 0.21, 2.1, 22], "900 K": [0.021, 0.21, 2.1, 22]}, "c": {"300 K": [null, null, null, null], "600 K": [null, null, null, null], "900 K": [null, null, null, null]}}, "fermi_level_below_the_valence_band_top_eV": {"300 K": [-0.09, -0.03, 0.04, 0.19], "600 K": [-0.26, -0.14, -0.01, 0.18], "900 K": [-0.44, -0.26, -0.08, 0.16]}, "conductivity_mass_in_electron_masses": {"300 K": [null, null, null, null], "600 K": [null, null, null, null], "900 K": [null, null, null, null]}, "seebeck_mass_in_electron_masses": {"300 K": [1.4, 1.4, 1.6, 2.5], "600 K": [1.9, 1.9, 2.0, 2.3], "900 K": [2.1, 2.1, 2.1, 2.2]}, "highest_power_factor_over_relaxation_time_1e10_W_per_m_K2_s": {"300 K": null, "600 K": null, "900 K": null}, "doping_at_that_power_factor_per_cm3": {"300 K": null, "600 K": null, "900 K": null}, "seebeck_coefficient_at_that_power_factor_microvolt_per_K": {"300 K": null, "600 K": null, "900 K": null}, "with_a_coefficient_of_at_least_100_microvolt_per_K": {"highest_power_factor_over_relaxation_time_1e10_W_per_m_K2_s": {"300 K": null}, "doping_at_that_power_factor_per_cm3": {"300 K": null}, "seebeck_coefficient_at_that_power_factor_microvolt_per_K": {"300 K": null}}, "gap_of_these_bands_eV": 3.62}, "ground_state": {"method": "r²SCAN", "program": "dft", "energy_above_hull_meV_per_atom": 0, "magnetic_order": "none"}, "notes_on_the_results": {"notes": ["The bands have a gap of 3.62 eV, against a gap of 3.65 eV without spin–orbit coupling.", "The sums count the calculated bands' states within 1.2 eV of the band edges, with BoltzTraP2's limit on the Fermi function's argument (fd._FD_XMAX) set to 60. For the second set, our script finds the mean squared velocity at each energy in bins of 0.005 meV, on up to eight randomly shifted k-meshes.", "BoltzTraP2 interpolated the bands from 157 k-points that symmetry leaves distinct, and misses further points near the edges by about 5 meV. The crystal's lattice planes lie up to 56.3 Å apart, so each k-point near a band edge was put on a line of 16 across the zone, at right angles to those planes. As a check, the sums were repeated with lines of half as many, and with a Fourier series that is smoother from one line to the next, each time with other random shifts. That changes the given tables of Seebeck coefficients and conductivities by 5% or less, with a coefficient's size taken as at least 86 μV/K and at most 500. Any that it changes by over 5%, or doesn't give, is null, as is an axis's coefficient wherever its conductivity is. So is any mass or power factor that rests on one, or itself changes by over 10%, or whose best doping isn't settled."]}, "run_times": {"this_property": ["r²SCAN+SOC single point with band energies, 2 runs (40 atoms, 49 k-points): 53 s (bands at 16 k-points) and 87 s (bands at 52 k-points) on 16 vCPUs (AMD EPYC).", "r²SCAN+SOC single point with band energies (40 atoms, 49 k-points, bands at 135 k-points): 8.3 min on 16 vCPUs (Intel Xeon).", "BoltzTraP2, band interpolation and Boltzmann transport, 3 runs (40 atoms, 106 bands): from 4.2 min (89 irreducible k-points) to 15 min (157 irreducible k-points) on 4 vCPUs (AMD EPYC), summing to 30 min.", "Together these used 4.9 vCPU-hours."]}}